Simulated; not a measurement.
{"formula": "Sc2Ir5InB2", "space_group": "P4/mbm", "property": "Bader charges", "method": {"name": "r²SCAN, with Bader's analysis of the density", "program": "our DFT code", "known_error": "In our tests on over 100 crystals, our DFT code's and VASP's mean charges of an element differed by 0.01 e in the median, and by about 0.3 e at most, in perchlorates, where our DFT code's match a calculation with all the electrons."}, "notes": ["Sites are numbered by element in the order of the structure's list, and are given only where an element's atoms differ by 0.05 e or more.", "A Bader charge is not an oxidation state: in a salt it's usually smaller, and in an alloy it also counts how the atoms share the space.", "Our own script averages the atoms' charges, and gives any maximum of the density on a bond between two like atoms of a non-metal or metalloid to those atoms.", "Electrons between the atoms, as in an electride, count as an atom's unless the density has a maximum there.", "The values leave out spin–orbit coupling."], "values": {"mean_charges_e": {"Sc": 1.7, "Ir": -0.87, "In": 0.71, "B": 0.11}, "charges_of_unlike_sites_e": {"Ir1": -0.69, "Ir2": -0.91}, "mean_basin_volumes_Å3": {"Sc": 9.7, "Ir": 18.8, "In": 13.8, "B": 6.6}}, "structure": {"cell": {"a": 9.522, "c": 3.098}, "sites": [["Sc", "4g", 0.1766, 0.6766, 0], ["Ir", "2c", 0, 0.5, 0.5], ["Ir", "8j", 0.0709, 0.2244, 0.5], ["In", "2a", 0, 0, 0], ["B", "4g", 0.3778, 0.8778, 0]], "relaxed_in": "r²SCAN", "starting_structure": "a calculated one from the Alexandria database"}, "ground_state": {"method": "r²SCAN", "program": "our DFT code", "energy_above_hull_meV_per_atom": 0, "magnetic_order": "none"}, "run_times": {"this_property": ["Our DFT code, r²SCAN single point with Bader charges (20 atoms, 324 k-points): 23 s on 16 vCPUs (Intel Xeon)."]}}